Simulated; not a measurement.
{"formula": "NH4PbCl3", "space_group": "R3", "property": "band gap", "method": {"name": "HSE06, without phonons or spin–orbit coupling, but for the values that name the coupling", "program": "dft", "known_error": "In our tests on 56 compounds of Tl, Pb or Bi, HSE06 without spin–orbit coupling missed the measured gap by 0.5 eV on average, and was usually too wide."}, "notes": ["HSE06's band edges were sought on its k-mesh, at points where the ground state's bands lie at or near their edges, and where its own levels pointed to a narrower gap. So a place that symmetry doesn't fix is usually taken from those bands, and is only rough.", "The change that spin–orbit coupling makes to the gap is from HSE06 made self-consistent with it.", "If this is a halide perovskite, its gap with the coupling is far too narrow: in our tests by 0.5 eV with germanium, and in static cubic cells by 1.1 to 2.1 with tin and 1.5 with lead.", "Coordinates of k are in the reciprocal axes of the conventional cell."], "values": {"band_gap_eV": 3.51, "gap_type": "indirect", "valence_top_at": "zone-boundary point k = (0, 0, 1.5)", "conduction_bottom_at": "near k = (0.03, −0.02, 1.14)", "least_direct_gap_eV": 3.75, "least_direct_gap_at": "near k = (0, 0, 1.32)", "band_gap_with_spin_orbit_eV": 2.44, "least_direct_gap_with_spin_orbit_eV": 2.6}, "structure": {"cell": {"a": 7.532, "c": 10.759}, "sites": [["N", "3a", 0, 0, 0], ["H", "3a", 0, 0, 0.0951], ["H", "9b", 0.1307, 0.0019, 0.9692], ["Pb", "3a", 0, 0, 0.4353], ["Cl", "9b", 0.0125, 0.4269, 0.9192]], "relaxed_in": "r²SCAN", "starting_structure": "a calculated one from the Open Quantum Materials Database"}, "ground_state": {"method": "r²SCAN", "program": "dft", "energy_above_hull_meV_per_atom": 24, "band_gap_eV": 3.11, "band_gap_with_spin_orbit_eV": 2.06, "magnetic_order": "none"}, "notes_on_the_results": {"notes": ["At their nearest, the two edges' k-points lie 0.21 Å⁻¹ apart."]}, "run_times": {"this_property": ["HSE06 single point with band energies, 2 runs (9 atoms): 10 s (32 k-points, bands at 2 k-points) and 11 s (3×3×3 k-mesh, bands at 4 k-points) on 16 vCPUs (AMD EPYC).", "HSE06+SOC single point with band energies (9 atoms, 3×3×3 k-mesh, bands at 4 k-points): 44 s on 16 vCPUs (AMD EPYC).", "Together these used 17 vCPU-minutes."]}}